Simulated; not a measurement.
{"formula": "K3Pt2O4", "space_group": "Cmcm", "property": "a calculation that gave no result", "of": {"calculation": "magnetocrystalline anisotropy", "settings": {"functional": "r2SCAN", "self-consistent": true}}, "method": {"name": "magnetocrystalline anisotropy, for the crystal as relaxed in r²SCAN", "program": "dft"}, "notes": ["The remaining notes are on the crystal's structure and ground state.", "The ground state's two gaps alone don't show whether spin–orbit coupling has inverted the bands.", "r²SCAN can choose the wrong magnetic order, or give one to a crystal that really has none."], "caution": "The crystal's structure or ground state is in some doubt; see the notes after the results.", "structure": {"cell": {"a": 6.06, "b": 9.278, "c": 11.522}, "sites": [["K", "4c", 0, 0.2825, 0.25], ["K", "8f", 0, 0.354, 0.5666], ["Pt", "4a", 0, 0, 0], ["Pt", "4c", 0, 0.9163, 0.25], ["O", "16h", 0.2094, 0.0878, 0.6139]], "relaxed_in": "r²SCAN", "starting_structure": "a measured one from the Crystallography Open Database"}, "ground_state": {"method": "r²SCAN", "program": "dft", "energy_above_hull_meV_per_atom": 0, "magnetic_order": "ferromagnetic", "kind_of_order_is_decided_in_this_method": false}, "notes_on_the_results": {"notes": ["The anisotropy is not settled, since with spin–orbit coupling it is left with under 0.1 eV of gap. The finest k-mesh has 144 points, with a smearing of 0.1 eV.", "The remaining notes are on the crystal's structure and ground state.", "The magnetic order is undecided, since the lowest states are too close to rank with confidence.", "In r²SCAN, a gap as narrow as this crystal's is often half the real one, or less."]}, "run_times": {"this_calculation": ["r²SCAN single point with force-theorem magnetic anisotropy, stopped by an error (18 atoms, 144 k-points, spin-polarised): 56 s on 16 vCPUs (AMD EPYC).", "r²SCAN single point (18 atoms, 144 k-points, spin-polarised): 38 s on 16 vCPUs (AMD EPYC).", "pymatgen, Ewald sums of magnetic dipoles: 1 s on 4 vCPUs (AMD EPYC).", "r²SCAN+SOC single point (18 atoms, 144 k-points): 3.5 min on 16 vCPUs (AMD EPYC).", "Together these used 80 vCPU-minutes."]}}